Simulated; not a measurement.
{"formula": "Ca2Ni4GeSb3", "space_group": "P-4m2", "property": "orbital make-up of the electronic states", "method": {"name": "r²SCAN, with Löwdin's projections of the states", "program": "our DFT code", "known_error": "In our tests on 61 crystals, our DFT code and VASP agreed within 0.05 eV on a centre and 1 point on a share nine times in ten, but another choice of orbitals often changes a share by 10 to 60% of itself, and typically moves a centre by 0.1 eV, or by 0.3 for an early metal's d and 0.7 for a metal's p."}, "notes": ["Our DFT code projects the states on free atoms' orbitals, made orthogonal by Löwdin's method, and our own script averages over energy, so counts and shares are approximate.", "A shell's centre is the mean energy of the middle 80% of its filled states, over all its element's atoms, and its marks are the means around their 10% and 90% points. Its count includes its share of the bonds, so a formally empty shell has one too.", "Energies are from the Fermi level, and states are counted down to −12 eV, or −17 for Ge 4s, Ge 4p, Sb 5s and Sb 5p. A shell may have gaps between its marks, so its centre is a mean and needn't be a level. Weight in a distant band can pull a mark far out, and the centre too.", "Densities of states are of both spins, and are converged to about 5%, except beside narrow peaks and in dips. Those at the Fermi level are averaged over about 0.1 eV, so beside a steep edge they take in its tail.", "The rest of the states lies in shells that aren't named, such as most elements' outer s, or in no orbital, as between the atoms. Most metals' empty p shells aren't projected on, so their neighbours' counts and shares take in part of that weight.", "The empty d shell of Ca is projected on for the shares, and not for the counts.", "The d shell of Ca is wide enough to take in part of the neighbours' states, so its weight at the Fermi level can be too high.", "These states are calculated without spin–orbit coupling, which would split Sb 5p."], "structure": {"cell": {"a": 4.296, "c": 10.141}, "sites": [["Ca", "2g", 0, 0.5, 0.2496], ["Ni", "1a", 0, 0, 0], ["Ni", "1b", 0.5, 0.5, 0], ["Ni", "2g", 0, 0.5, 0.621], ["Ge", "1c", 0.5, 0.5, 0.5], ["Sb", "1d", 0, 0, 0.5], ["Sb", "2g", 0, 0.5, 0.8677]], "relaxed_in": "r²SCAN", "starting_structure": "a calculated one from the Alexandria database"}, "values": {"filled_shells": {"Ni 3d": {"electrons_per_atom": 9.0, "centre_eV": -1.93, "lower_mark_eV": -3.4, "upper_mark_eV": -0.8}, "Ge 4s": {"electrons_per_atom": 1.6, "centre_eV": -8.64, "lower_mark_eV": -11.5, "upper_mark_eV": -3.1}, "Ge 4p": {"electrons_per_atom": 3.2, "centre_eV": -3.43, "lower_mark_eV": null, "upper_mark_eV": -0.7}, "Sb 5s": {"electrons_per_atom": 1.7, "centre_eV": -10.12, "lower_mark_eV": -11.5, "upper_mark_eV": -5.7}, "Sb 5p": {"electrons_per_atom": 3.9, "centre_eV": -3.69, "lower_mark_eV": -5.8, "upper_mark_eV": -0.9}}, "states_at_the_fermi_level_per_eV_per_atom": 0.52, "mean_states_per_eV_per_atom_in_ranges_from_the_fermi_level": {"−1.5 to 0 eV": 0.91, "−0.3 to 0 eV": 0.61, "0 to 0.3 eV": 0.49, "0 to 1.5 eV": 0.35}, "shares_at_the_fermi_level_percent": {"Ni 3d": 48, "Sb 5p": 24, "Ca 3d": 12, "Ge 4p": 5, "Sb 5s": 2, "Ge 4s": 2, "the rest": 7}, "states_at_the_fermi_level_per_eV_per_atom_of_its_element": {"Ca 3d": 0.3, "Ni 3d": 0.62, "Ge 4s": 0.1, "Ge 4p": 0.28, "Sb 5s": 0.04, "Sb 5p": 0.41}}, "ground_state": {"method": "r²SCAN", "program": "our DFT code", "energy_above_hull_meV_per_atom": 43, "magnetic_order": "none"}, "notes_on_the_results": {"notes": ["Part of Ge 4p lies far down, among the s bands, which pull its lower mark down to −7.6 eV, so that isn't given as a value.", "Within 1.5 eV of the Fermi level the density of states, per eV and atom and averaged over about 0.1 eV, is highest (2.15) at the lower end of that range. Within 1.5 eV of the Fermi level it is lowest (0.22) at +1.15 eV."]}, "run_times": {"this_property": ["Our DFT code, r²SCAN single point with density of states, 2 runs (10 atoms, 256 k-points, 1,575-point k-mesh for the density of states): 31 to 36 s each on 16 vCPUs (AMD EPYC).", "Of these, the runs added for the analysis of the shells (methods run: r²SCAN) used 9.6 vCPU-minutes.", "Of these, the runs added for the analysis of the Fermi level (methods run: r²SCAN) used 8.3 vCPU-minutes.", "A calculation may also rest on runs that weren't added for it."]}}